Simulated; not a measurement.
{"fragment": "Al(C2H5)2Cp", "formula": "AlC9H15", "abbreviations": {"Cp": "cyclopentadienyl, C5H5"}, "face": "NiAl(110)", "about": "Part of a network of reactions for the thermal atomic layer deposition of NiAl on itself. The slab was cut from the crystal at rev-vdW-DF2's lattice (a = 2.881 Å), and is 6.2 Å thick, with its lowest 50% of atoms held and Al and Ni outermost. In rev-vdW-DF2 it had the lowest surface energy of 8 endings of 5 low-index faces that aren't polar, each in its smallest cell, at chemical potentials midway between those of the film's equilibria with its two neighbouring solids. In rev-vdW-DF2's tests of this slab with Cl, CO and an adatom, a finer k-mesh than the energies' moved an energy of adsorption by up to 0.02 eV (1.2%), a wider cell (where the site was the same) by 0.01 eV (1.1%), and more held layers by 0.04 eV (2.9%), where the percentages are of those energies' mean size.", "method": "Plane-wave PAW DFT. rev-vdW-DF2 made the structures and vibrations, from starts that learned potentials proposed, and r²SCAN+rVV10, optB88-vdW and RPBE are single points on those structures. optB88-vdW is close kin to rev-vdW-DF2, so their agreement shows little, and RPBE has no dispersion, so it binds large fragments too weakly. A star marks what is adsorbed. Each fragment is alone in its cell on a clean face, where a film that grows is crowded and rough. Energies are electronic, with no zero-point energy unless they say so. The slab is Al56Ni56, with its lowest 56 atoms held, in a cell of 1.64 nm² by 25 Å, with a dipole correction. Its k-mesh is 2×2 shifted for structures and 3×3 for energies, which are extrapolated from a Gaussian smearing of 0.2 eV. Each energy had a search for lower electronic states. rev-vdW-DF2's also tested for a magnet, and the other methods have spin only where it found one. Free molecules and solids were relaxed in rev-vdW-DF2 too, in cells and meshes of their own, and each method has one cutoff for them and the slab. Atoms count as bonded within 1.22 times the sum of their covalent radii plus 0.1 Å, and hollows of different stacking aren't told apart. Wavenumbers are with the slab held still, so by the reduced mass the stretch of a bond to one of its atoms is too low, by up to about half where that atom is much the lighter.", "search": "The learned potential PET-MAD relaxed 112 starts, which were made by docking it at random sites. It then tried 96 changes to the lowest. Another learned potential relaxed 144 more starts. DFT relaxed 4 of the proposed structures.", "known_errors": ["Against 9 binding energies of H, O and small molecules on Ru, Rh and Ir, derived from measurements, the mean absolute error was 0.33 eV (29% of the mean size) in rev-vdW-DF2, 0.49 (43%) in r²SCAN+rVV10, 0.33 (29%) in optB88-vdW and 0.29 (25%) in RPBE. In rev-vdW-DF2, all of them were too strong. RPBE's error is mostly that of NH₃ and two alkanes, which it binds too weakly or not at all. In rev-vdW-DF2, 7 differences between them of over 0.2 eV (0.61 on average) were 25% off, and 100% had the right sign. So rev-vdW-DF2 missed our pass mark (0.2 eV and 25%, with differences under 50% off and 85% right in sign). Trends between faces are barely tested. No measured case had a halogen, a precursor or a large ligand, or was on Mo or a compound.", "In all 26 whole reactions that were checked against tabulated enthalpies (of metal halides, carbonyls and RuO₄), all four methods put the way from the gaseous precursor to the film too far uphill, by a mean 1.6 to 1.9 eV a molecule (47% to 57% of the mean size). Their spread doesn't show this error, and how it's shared among the steps is unknown.", "A random 75 early fragments were searched again, about three times as hard and from another seed. In rev-vdW-DF2 that found a state over 0.1 eV lower (3% of a mean formation energy) in 6 of them, by at most 0.8 eV. The larger ones among them had had about 50 to 65 starts on PET-MAD, where later ones have 112."], "first_starts_that_became_something_else_on_PET-MAD": {"Al(C2H5)2* + (Cp)*": 2, "Al(cyclo[CH(CH3)CHCHCHCHCH])(C2H5)* + H*": 1, "Al(cyclo[CH(CH2CH3)CHCHCHCH])(C2H5)*": 1}, "adsorption_energy_eV": {"reaction": "Al(C2H5)2Cp(g) → Al(C2H5)2(Cp)*", "rev-vdW-DF2": -1.36, "r²SCAN+rVV10": -1.72, "optB88-vdW": -1.21, "RPBE": 0.54, "range": "2.26 eV, 187% of their mean size (0.51 eV without RPBE)", "signs": "differ, but only by RPBE's"}, "formation_energy_eV": {"reaction": "Al(solid) + 9 CH4(g) → Al(C2H5)2(Cp)* + 10.5 H2(g)", "rev-vdW-DF2": 7.27, "r²SCAN+rVV10": 7.95, "optB88-vdW": 7.2, "RPBE": 10.28, "range": "3.08 eV, 38% of their mean size (0.75 eV without RPBE)", "signs": "agree"}, "desorption": {"about": "Whole, by detailed balance with an ideal gas, assuming that every collision sticks with no barrier, on 15 sites a nm². It may react sooner. The adsorbate's atoms vibrate harmonically on a rigid slab, with imaginary modes and those under 50 cm⁻¹ raised to that, which understates the entropy of what is loosely bound.", "°C": [200, 300, 400], "rev-vdW-DF2_zero_point_change_on_adsorbing_eV": -0.04, "free_energy_of_adsorption_at_10_Pa_eV": {"rev-vdW-DF2": [0.12, 0.43, 0.73], "r²SCAN+rVV10": [-0.25, 0.06, 0.37], "optB88-vdW": [0.26, 0.57, 0.88]}, "log10_rate_constant_per_s": {"rev-vdW-DF2": [5.0, 7.5, 9.2], "r²SCAN+rVV10": [1.2, 4.3, 6.5], "optB88-vdW": [6.6, 8.8, 10.3], "range": [5.4, 4.5, 3.8]}, "unbound_at_this_structure_or_too_weakly_bound_for_a_rate_in": ["RPBE"]}, "in_rev-vdW-DF2": {"bonded": "Al to 2 Al and 2 Ni; C to 1 Al and 1 Ni (×2); C to 1 Ni (×2); C to 1 Al", "bonds_to_the_slab_Å": {"Al1–Ni(s)": [2.59, 2.68], "Al1–Al(s)": [2.72, 3.09], "C16–Ni(s)": [2.16], "C16–Al(s)": [2.47], "C18–Ni(s)": [2.09], "C20–Al(s)": [2.16], "C22–Ni(s)": [2.09], "C24–Ni(s)": [2.15], "C24–Al(s)": [2.48]}, "own_bonds_Å": {"Al1–C2": 2.02, "C2–C5": 1.54, "Al1–C9": 2.01, "C9–C12": 1.53, "C16–C18": 1.44, "Al1–C20": 2.37, "C18–C20": 1.5, "C20–C22": 1.5, "C16–C24": 1.49, "C22–C24": 1.44}, "bader_charge_e": -0.7, "bader_charges_e": {"Al1": 1.92, "C2": -0.62, "C5": 0.03, "C9": -0.62, "C12": 0.02, "C16": -0.26, "C18": -0.15, "C20": -0.64, "C22": -0.16, "C24": -0.25}, "work_function_eV": {"clean": 4.87, "with_it": 4.41}, "d_band_centre_of_the_bonded_atoms_when_clean_eV": -1.54, "largest_move_of_a_slab_atom_Å": 0.21, "wavenumbers_cm-1": "19 57 69 71 90 98 121 126 146 155 166 199 209 222 238 252 302 309 338 505 530 546 566 581 621 735 743 775 786 820 886 895 897 906 923 931 933 938 970 975 996 1022 1032 1147 1148 1160 1206 1209 1218 1264 1315 1328 1356 1361 1390 1394 1437 1443 1447 1453 2880 2899 2901 2902 2916 2947 2951 2956 2958 2974 2989 3058 3066 3078 3081", "poses_and_their_eV_above_it_on_the_structures_mesh": [["Al to 2 Al and 2 Ni; C to 1 Al and 1 Ni (×2); C to 1 Ni (×2); C to 1 Al", 0.0], ["Al to 2 Al and 2 Ni; C to 1 Ni (×2); C to 1 Al; C to 1 Al and 1 Ni (×2)", 0.05], ["Al to 2 Al and 2 Ni; C to 1 Al; C to 1 Ni", 0.26]], "structure_Å": "Al1 0.00 0.00 2.02; C2 -1.21 -1.16 3.14; H3 -2.20 -1.29 2.66; H4 -0.76 -2.17 3.12; C5 -1.38 -0.68 4.59; H6 -0.41 -0.58 5.10; H7 -1.99 -1.38 5.18; H8 -1.88 0.30 4.65; C9 1.55 0.61 3.15; H10 2.18 1.37 2.65; H11 1.09 1.12 4.02; C12 2.41 -0.56 3.64; H13 3.19 -0.24 4.35; H14 1.81 -1.33 4.14; H15 2.94 -1.06 2.81; C16 -3.21 3.41 1.85; H17 -4.14 3.77 2.30; C18 -2.79 2.04 1.94; H19 -3.42 1.28 2.40; C20 -1.30 1.98 2.09; H21 -1.01 1.58 3.08; C22 -0.84 3.40 1.93; H23 0.09 3.73 2.39; C24 -1.99 4.26 1.85; H25 -2.00 5.26 2.29; Al(s) -0.98 1.53 0.00; Al(s) 1.40 -1.82 -0.04; Ni(s) 1.36 0.66 -0.20; Ni(s) -0.92 -0.95 -0.21; Al(s) -3.38 4.92 -0.09; Ni(s) -3.45 2.37 -0.02; Ni(s) -0.94 4.14 -0.03"}, "doubts": ["Some of these results are doubtful; see the notes after them."], "notes_on_the_results": {"doubts": ["It has a ring that lies on the slab, and holds its Al by only one carbon, so it's well on the way to splitting.", "In DFT 1 of its 4 starts didn't stay whole, and the lowest of those became Al(C2H5)2* + (Cp)*, so this minimum may be a high and short-lived one, whose energy is no guide to how strongly the face binds it."]}, "run_times": ["a search for a fragment's poses with the learned potential PET-MAD (137 atoms): 1,264 s on 16 vCPUs (AMD EPYC).", "relaxations with a learned potential, and not DFT (137 atoms): 32 s on one shared H100.", "rev-vdW-DF2 relaxation of a slab, 5 runs (112 to 137 atoms): 39 to 698 s each on 16 vCPUs (AMD EPYC).", "rev-vdW-DF2 single point on a slab, with a search for lower electronic states, 3 runs (112 to 137 atoms): 30 to 360 s each on 16 vCPUs (AMD EPYC).", "r²SCAN+rVV10 single point on a slab, with a search for lower electronic states, 2 runs (112 to 137 atoms): 181 to 283 s each on 16 vCPUs (AMD EPYC).", "optB88-vdW single point on a slab, with a search for lower electronic states, 2 runs (112 to 137 atoms): 49 to 91 s each on 16 vCPUs (AMD EPYC).", "RPBE single point on a slab, with a search for lower electronic states, 2 runs (112 to 137 atoms): 39 to 124 s each on 16 vCPUs (AMD EPYC).", "rev-vdW-DF2 force constants of an adsorbate by finite differences in the DFT code, 5 runs (137 atoms): 1,028 to 3,210 s each on 16 vCPUs (AMD EPYC, Intel Xeon)."]}